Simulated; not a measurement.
{"formula": "Ba4AsI2Cl", "space_group": "P2/m", "property": "band gap", "method": {"name": "HSE06, without phonons or spin–orbit coupling, but for the values that name the coupling", "program": "dft", "known_error": "In our tests HSE06 closed several narrow gaps, of up to 0.3 eV, and an optical one of 0.75 eV. A zero can also be false where the real crystal has a lower symmetry."}, "notes": ["The calculation keeps the crystal's symmetry, so it could miss a gap that needs orbitals or charges to order, or atoms to pair."], "values": {"band_gap_eV": 0.0, "band_gap_with_spin_orbit_eV": 0.0}, "structure": {"cell": {"a": 8.009, "b": 4.716, "c": 8.543, "beta": 108.82}, "sites": [["Ba", "2m", 0.254, 0, 0.7819], ["Ba", "2n", 0.2336, 0.5, 0.2145], ["As", "1a", 0, 0, 0], ["I", "1f", 0, 0.5, 0.5], ["I", "1g", 0.5, 0, 0.5], ["Cl", "1e", 0.5, 0.5, 0]], "relaxed_in": "r²SCAN+rVV10", "starting_structure": "a calculated one from the Alexandria database"}, "ground_state": {"method": "r²SCAN+rVV10", "program": "dft", "energy_above_hull_meV_per_atom": 31, "band_gap_eV": 0.0, "band_gap_with_spin_orbit_eV": 0.0, "magnetic_order": "none"}, "notes_on_the_results": {"notes": ["When HSE06 is made self-consistent with spin–orbit coupling, there is still no gap."]}, "run_times": {"this_property": ["HSE06 single point with band energies (8 atoms, 54 k-points, bands at 9 k-points): 49 s on 16 vCPUs (Intel Xeon).", "r²SCAN+SOC single point with band energies (8 atoms, 100 k-points, with a search for the band edges over many further k-points): 48 s on 16 vCPUs (Intel Xeon).", "HSE06+SOC single point with band energies (8 atoms, 54 k-points, bands at 2 k-points): 2.5 min on 32 vCPUs (Intel Xeon).", "r²SCAN single point (8 atoms, 32 k-points): 10 s on 4 vCPUs (Intel Xeon).", "r²SCAN single point (8 atoms, 300 k-points): 18 s on 16 vCPUs (Intel Xeon).", "r²SCAN single point with band energies (8 atoms, 144 k-points, bands at 236 k-points): 16 s on 16 vCPUs (Intel Xeon).", "Together these used 1.9 vCPU-hours."]}}